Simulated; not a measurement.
{"formula": "Sr2CaAl", "space_group": "P4/mmm", "property": "orbital make-up of the electronic states", "method": {"name": "r²SCAN, with Löwdin's projections of the states", "program": "our DFT code", "known_error": "In our tests on 61 crystals, our DFT code and VASP agreed within 0.05 eV on a centre and 1 point on a share nine times in ten, but another choice of orbitals often changes a share by 10 to 60% of itself, and typically moves a centre by 0.1 eV, or by 0.3 for an early metal's d and 0.7 for a metal's p."}, "notes": ["Our DFT code projects the states on free atoms' orbitals, made orthogonal by Löwdin's method, and our own script averages over energy, so counts and shares are approximate.", "A shell's centre is the mean energy of the middle 80% of its filled states, over all its element's atoms, and its marks are the means around their 10% and 90% points. Its count includes its share of the bonds, so a formally empty shell has one too.", "Energies are from the Fermi level, and states are counted down to −17 eV. A shell may have gaps between its marks, so its centre is a mean and needn't be a level. Weight in a distant band can pull a mark far out, and the centre too.", "Densities of states are of both spins, and are converged to about 5%, except beside narrow peaks and in dips. Those at the Fermi level are averaged over about 0.1 eV, so beside a steep edge they take in its tail.", "The rest of the states lies in shells that aren't named, such as most elements' outer s, or in no orbital, as between the atoms. Most metals' empty p shells aren't projected on, so their neighbours' counts and shares take in part of that weight.", "The empty d shells of Sr and Ca are projected on for the shares, and not for the counts.", "The d shells of Sr and Ca are wide enough to take in part of the neighbours' states, so their weight at the Fermi level can be too high."], "values": {"filled_shells": {"Al 3p": {"electrons_per_atom": 2.9, "centre_eV": -1.1, "lower_mark_eV": -2.6, "upper_mark_eV": -0.3}}, "states_at_the_fermi_level_per_eV_per_atom": 0.78, "mean_states_per_eV_per_atom_in_ranges_from_the_fermi_level": {"−1.5 to 0 eV": 0.79, "−0.3 to 0 eV": 0.77, "0 to 0.3 eV": 0.67, "0 to 1.5 eV": 1.06}, "shares_at_the_fermi_level_percent": {"Sr 4d": 39, "Al 3p": 21, "Ca 3d": 19, "the rest": 21}, "states_at_the_fermi_level_per_eV_per_atom_of_its_element": {"Sr 4d": 0.61, "Ca 3d": 0.58, "Al 3p": 0.66}}, "structure": {"cell": {"a": 3.993, "c": 10.017}, "sites": [["Sr", "2g", 0, 0, 0.3085], ["Ca", "1c", 0.5, 0.5, 0], ["Al", "1d", 0.5, 0.5, 0.5]], "relaxed_in": "r²SCAN", "starting_structure": "a calculated one from the Alexandria database"}, "ground_state": {"method": "r²SCAN", "program": "our DFT code", "energy_above_hull_meV_per_atom": 80, "magnetic_order": "none"}, "notes_on_the_results": {"notes": ["Within 1.5 eV of the Fermi level the density of states, per eV and atom and averaged over about 0.1 eV, is highest (1.59) at +1.10 eV. Within 1.5 eV of the Fermi level it is lowest (0.63) at −0.85 eV."]}, "run_times": {"this_property": ["Our DFT code, r²SCAN single point with density of states, 2 runs (4 atoms, 324 k-points, 2,023-point k-mesh for the density of states): 25 to 36 s each on 4 vCPUs (Intel Xeon).", "Of these, the runs added for the analysis of the shells (methods run: r²SCAN) used 2.4 vCPU-minutes.", "Of these, the runs added for the analysis of the Fermi level (methods run: r²SCAN) used 1.7 vCPU-minutes.", "A calculation may also rest on runs that weren't added for it."]}}